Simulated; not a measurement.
{"formula": "WRh3", "space_group": "P6_3/mmc", "property": "lattice thermal conductivity", "of": {"temperature_K": 600}, "method": {"name": "the phonons' Boltzmann equation with three-phonon, four-phonon and isotope scattering but none by electrons, and wave-like tunnelling between branches, on forces from r²SCAN", "program": "The DFT code, phono3py 4.13 and FourPhonon 1.3, with our own scripts for the force constants", "known_error": "In our test on six metals, against the lattice's part in published calculations that have the electrons' scattering, three came within 15% and three were about 2 to 4 times too high, and four carbides and nitrides that we checked for their high values were 4 to 9 times too high."}, "notes": ["The conductivity is a mean over directions, for the perfect lattice as it is at 0 K, whether or not that survives to this temperature.", "The force constants were fitted to the forces in 78 randomly displaced supercells, without the long-range forces of Born charges, which need a gap.", "In r²SCAN the crystal has no gap, or one of under 0.1 eV. Heat that electrons carry, which is most of a good metal's, is left out, and so is their scattering of phonons. In our test, InAs, InSb and black phosphorus, whose calculated gaps are under 0.1 eV, came within 13% of their measured conductivities. Cu, TiC and θ-TaN came within 15% of the lattice's part in published calculations that have that scattering, but W was 4 times as high. Al was about 2 to 3.5 times as high as published even without it.", "The strongest bonds set the cubic forces' share, which says little of a loosely held atom.", "The carriers' medians are weighted by the heat that each mode carries, and that of the free path needn't be the product of the other two. These medians follow whichever modes still carry the heat, so more scattering can raise them.", "Branches are counted from the lowest at each wavevector.", "The phonons' mesh has 1,573 wavevectors, and a listed mode's share of the heat is that of all its equivalent wavevectors together. The modes nearest Γ also stand for the longer waves that the mesh misses, so their shares, and those of the lowest frequencies, depend on the mesh. The four-phonon rates are sampled at random, so the lifetime and share of a mode that is scattered mostly that way can be far off.", "Tunnelling between branches is in the conductivity, and is left out of the shares of the heat and of the medians. Tunnelling isn't calculated again for any figure in grains, with one isotope or without four-phonon scattering.", "The grains' walls are taken to scatter every phonon.", "The heat capacity and the diffusivity too are the vibrations' alone.", "The supercells' electrons are smeared by 0.2 eV, which weakens any anomaly that comes from the Fermi surface.", "Wavevectors q are in the reciprocal axes of the conventional cell.", "The values leave out spin–orbit coupling."], "caution": "The crystal's structure or ground state is in some doubt; see the notes after the results.", "structure": {"cell": {"a": 5.467, "c": 4.34}, "sites": [["W", "2c", "1/3", "2/3", 0.25], ["Rh", "6h", 0.833, 0.666, 0.25]], "relaxed_in": "r²SCAN", "starting_structure": "a measured one from the Crystallography Open Database"}, "values": {"conductivity_W_per_m_K": 6.8, "conductivity_by_axis_W_per_m_K": {"a": 5.6, "b": 5.6, "c": 9.4}, "isotopically_pure_conductivity_W_per_m_K": 6.9, "conductivity_in_100_nm_grains_W_per_m_K": 5.7, "lattice_thermal_diffusivity_mm2_per_s": 2.4, "isochoric_heat_capacity_MJ_per_m3_K": 2.9, "heat_carriers": {"median_free_path_nm": 9.7, "median_speed_km_per_s": 2.3, "median_lifetime_ps": 4.9, "percent_of_heat_capacity_that_carries_half_the_heat": 5.3}, "frequency_below_which_heat_is_carried_cm-1": {"50%": 113, "90%": 195}, "percent_of_heat_by_frequency_cm-1": {"0 to 50": 14, "50 to 75": 15, "75 to 100": 14, "100 to 125": 12, "125 to 150": 15, "150 to 175": 11, "175 to 200": 10, "200 to 225": 7, "over 225": 2}, "percent_of_heat_by_branch": {"1": 15, "2": 16, "3": 19, "4": 3, "5": 3, "6": 3, "7 to 24": 42}, "modes_that_carry_the_most_heat": [{"branch": 3, "at": "q = (1/11, 0, 0)", "equivalent_wavevectors": 6, "frequency_cm-1": 37, "speed_km_per_s": 5.7, "lifetime_ps": 26, "percent_of_heat": 3.3}, {"branch": 3, "at": "q = (1/11, 0, 1/13)", "equivalent_wavevectors": 12, "frequency_cm-1": 51, "speed_km_per_s": 5.7, "lifetime_ps": 15, "percent_of_heat": 3.2}, {"branch": 3, "at": "q = (1/11, 1/11, 1/13)", "equivalent_wavevectors": 12, "frequency_cm-1": 71, "speed_km_per_s": 5.4, "lifetime_ps": 8.4, "percent_of_heat": 1.4}, {"branch": 3, "at": "q = (0, 0, 1/13)", "equivalent_wavevectors": 2, "frequency_cm-1": 37, "speed_km_per_s": 6.2, "lifetime_ps": 26, "percent_of_heat": 1.3}, {"branch": 2, "at": "q = (1/11, 0, 1/13)", "equivalent_wavevectors": 12, "frequency_cm-1": 27, "speed_km_per_s": 3.1, "lifetime_ps": 19, "percent_of_heat": 1.2}, {"branch": 3, "at": "q = (1/11, 0, 2/13)", "equivalent_wavevectors": 12, "frequency_cm-1": 79, "speed_km_per_s": 5.5, "lifetime_ps": 7.3, "percent_of_heat": 1.2}, {"branch": 3, "at": "q = (2/11, 1/11, 1/13)", "equivalent_wavevectors": 24, "frequency_cm-1": 99, "speed_km_per_s": 4.8, "lifetime_ps": 5.1, "percent_of_heat": 1.2}, {"branch": 3, "at": "q = (2/11, 0, 1/13)", "equivalent_wavevectors": 12, "frequency_cm-1": 80, "speed_km_per_s": 5.3, "lifetime_ps": 7.2, "percent_of_heat": 1.1}], "heat_capacity_weighted_anharmonic_linewidth_percent_of_frequency": 1.2, "cubic_forces_at_classical_thermal_displacements_percent_of_harmonic": 19, "four_phonon_percent_of_heat_carrying_phonons_scattering": 16, "tunnelling_percent_of_conductivity": 5}, "ground_state": {"method": "r²SCAN", "program": "dft", "energy_above_hull_meV_per_atom": 0, "magnetic_order": "none"}, "notes_on_the_results": {"notes": ["The conductivity would be 25% higher without four-phonon scattering, and 2% lower in the relaxation-time approximation.", "Our own correction for the longest sound waves, which phono3py's mesh samples poorly, gives 6% of the conductivity.", "A separate calculation of its harmonic spectrum, by frozen waves, found no imaginary mode at its own wavevectors.", "The remaining notes are on the crystal's structure and ground state.", "Learned potentials relaxed some other structures of this formula and put them higher, and DFT didn't calculate them, so one may still be lower."]}, "run_times": {"this_property": ["Drawing of randomly displaced supercells: 1 s on 4 vCPUs (AMD EPYC).", "r²SCAN single point, 82 runs: from 14 s (24 atoms, 54 k-points) to 2.3 min (40 atoms, 80 k-points) on 16 vCPUs, summing to 66 min.", "phono3py and FourPhonon, phonon Boltzmann transport with three-phonon scattering and randomly sampled four-phonon processes, after a fit of force constants to given forces (8 atoms, 1,573 three-phonon q-points): 3.8 min on 16 vCPUs (AMD EPYC).", "Together these used 19 vCPU-hours."]}}